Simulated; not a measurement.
{"formula": "Ca2GaBiAs", "space_group": "P2_1/m", "property": "electric field gradients and quadrupole couplings", "method": {"name": "r²SCAN+rVV10", "program": "dft", "known_error": "In our tests on 74 crystals, 83 quadrupole couplings of various elements lay typically 10% from the measured ones, and within 25% four times in five, though small ones can be far off."}, "notes": ["The gradients are for atoms at rest. Vzz is the tensor's principal value of largest size. A coupling is the size of eQVzz/h, for the isotope's tabulated quadrupole moment Q (Stone, IAEA, INDC(NDS)-0833, 2021, and for Bi arXiv:2503.19488). A site's number counts its element's sites in the structure's order. The gradients are calculated with harder PAW data than usual, which can change the gradients at elements other than Bi by about a tenth.", "Spin–orbit coupling is left out, which can move the gradients at and beside Bi. In our tests it moved some heavy elements' by next to nothing, and Bi's in Bi₂Se₃ by over half."], "caution": "Some of these results are doubtful; see the notes after them.", "structure": {"cell": {"a": 7.185, "b": 4.336, "c": 9.463, "beta": 106.24}, "sites": [["Ca", "2e", 0.2302, 0.25, 0.4894], ["Ca", "2e", 0.2329, 0.25, 0.8954], ["Ga", "2e", 0.4931, 0.25, 0.2865], ["Bi", "2e", 0.7362, 0.25, 0.8263], ["As", "2e", 0.8344, 0.25, 0.3137]], "relaxed_in": "r²SCAN+rVV10", "starting_structure": "a calculated one from the Alexandria database"}, "values": {"sites": {"Ca1": {"Vzz_1e21_V_per_m2": -1.37, "asymmetry": 0.57, "isotope": "43Ca", "quadrupole_coupling_size_MHz": 1.35, "highest_NQR_line_MHz": 0.279}, "Ca2": {"Vzz_1e21_V_per_m2": 3.4, "asymmetry": 0.16, "isotope": "43Ca", "quadrupole_coupling_size_MHz": 3.36, "highest_NQR_line_MHz": 0.717}, "Ga": {"Vzz_1e21_V_per_m2": -4.98, "asymmetry": 0.22, "isotope": "69Ga", "quadrupole_coupling_size_MHz": 20.6, "highest_NQR_line_MHz": 10.4}, "Bi": {"Vzz_1e21_V_per_m2": -35.6, "asymmetry": 0.25, "Vzz_axis": "at 79° to its shortest bond (to Ga)", "isotope": "209Bi", "quadrupole_coupling_size_MHz": 363, "highest_NQR_line_MHz": 60.2}, "As": {"Vzz_1e21_V_per_m2": 14.5, "asymmetry": 0.38, "isotope": "75As", "quadrupole_coupling_size_MHz": 109, "highest_NQR_line_MHz": 55.7}}}, "ground_state": {"method": "r²SCAN+rVV10", "program": "dft", "energy_above_hull_meV_per_atom": 117, "magnetic_order": "none"}, "notes_on_the_results": {"notes": ["By Löwdin's projections, Bi's p orbital along the axis of Vzz holds 1.38 electrons, and the two across it 1.12 each on average. These counts move charge from anions to cations, so they compare only between sites with like neighbours, and to about 0.03 electron. In our tests such counts followed large changes of a gradient, but not always those of about 10%.", "At Ca1, Ca2, Ga and As, a coarser mesh of k-points may change the gradient by up to a quarter, or by 0.04 × 10²¹ V/m² where it is small."]}, "run_times": {"this_property": ["r²SCAN+rVV10 single point with electric field gradients, 2 runs (10 atoms, 800 eV cutoff): 44 s (700 k-points) and 84 s (1,404 k-points) on 16 vCPUs (AMD EPYC).", "r²SCAN+rVV10 single point (10 atoms, 320 k-points): 24 s on 16 vCPUs (Intel Xeon).", "Together these used 41 vCPU-minutes."]}}